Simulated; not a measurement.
{"formula": "Zn2CrF6", "space_group": "P2_1/c", "property": "relaxed structure and formation energy", "method": {"name": "r²SCAN+U (U = 1 eV on Cr)", "program": "dft", "known_error": "On oxides and halides with a U in our tests, it missed measured formation enthalpies by 0.03 eV per atom and volumes by 1% on average. Its competing phases and elements may have used any of our builds. Put on one zero, their energies agreed within 0.13 meV per atom in nine of ten, but about one magnetic run in fifty ended in another state."}, "notes": ["A learned potential took the relaxation's first steps, and DFT finished it. No distortion of lower symmetry was looked for, except any that an order of spins or orbitals brings, so the crystal may be unstable against one.", "The hull is built from a list of measured and predicted phases of these elements, in the same method. Most of those were relaxed by a learned potential and then loosely by DFT, which in a few left the potential's cell as it was.", "The energies of the metals with a U, and of O₂, F₂ and Cl₂, each have a shift that is fitted to measured formation enthalpies.", "In our tests on fluorides of Cr and Co, the method favoured the metal's higher valence by about 0.2 eV per metal atom, which bears on the energy above the hull.", "A label such as F1 counts that element's sites, in the structure's order.", "The formation energy is relative to hcp Zn, Cr's fitted energy and F₂'s fitted energy.", "Our list of phases has no other structure of this formula, so none was compared.", "In our tests on five chlorides and bromides, the gap in r²SCAN with a U was up to 1.5 eV too narrow. We have tested no fluoride, whose gap may be several eV too narrow.", "r²SCAN+U can choose the wrong magnetic order, or give one to a crystal that really has none."], "caution": "Some of these results are doubtful; see the notes after them.", "values": {"formation_energy_eV_per_atom": -2.575, "energy_above_hull_meV_per_atom": 80, "band_gap_eV": 1.12, "gap_is_direct": false, "least_direct_gap_eV": 1.14, "density_g_per_cm3": 4.36, "volume_Å3_per_atom": 12.56, "magnetic_order": "ferromagnetic", "kind_of_order_is_decided_in_this_method": false, "net_moment_μB_per_formula_unit": 4.0, "dimensions_of_bonding": 3, "is_polar": false, "nearest_neighbours_Å": {"Zn–F": 1.94, "Cr–F": 1.98}, "neighbours": {"Zn": "6 F at 1.94 to 2.16 Å [ZnF₆ octahedron, uneven bonds, angles 75 to 102°]", "Cr": "6 F (2 at 1.98, 2 at 2.02 and 2 at 2.32 Å) [CrF₆ octahedron, uneven bonds, angles 79 to 101°]", "F1": "1 Cr at 2.02 Å and 2 Zn at 2.03 and 2.13 Å", "F2": "1 Cr at 1.98 Å and 2 Zn at 2.04 and 2.16 Å", "F3": "2 Zn at 1.94 and 2.01 Å (134° apart) and 1 Cr at 2.32 Å"}, "shortest_distances_of_other_pairs_Å": {"Zn–Cr": 3.11, "Zn–Zn": 3.34}, "lowest_mixture_of_other_formulas": [{"formula": "ZnF2", "space_group": "P4_2/mnm", "share_of_atoms": 0.5, "formation_energy_eV_per_atom": -2.605, "structure_is_from": "the Materials Project"}, {"formula": "CrF3", "space_group": "R-3c", "share_of_atoms": 0.444, "formation_energy_eV_per_atom": -3.044, "structure_is_from": "the Materials Project"}, {"formula": "Zn", "share_of_atoms": 0.056}], "energy_above_that_mixture_meV_per_atom": 80}, "structure": {"cell": {"a": 5.359, "b": 4.705, "c": 10.171, "beta": 118.19}, "sites": [["Zn", "4e", 0.3223, 0.0329, 0.8145], ["Cr", "2a", 0, 0, 0], ["F", "4e", 0.0043, 0.2079, 0.1752], ["F", "4e", 0.3337, 0.1901, 0.0047], ["F", "4e", 0.3623, 0.7227, 0.1754]], "relaxed_in": "r²SCAN+U (U = 1 eV on Cr)", "before_relaxation": {"source": "a calculated one from the Alexandria database", "space_group": "P2_1/c", "cell": {"a": 5.466, "b": 4.807, "c": 10.381, "beta": 118.55}, "sites": [["Zn", "4e", 0.3212, 0.0278, 0.8141], ["Cr", "2a", 0, 0, 0], ["F", "4e", 0.0049, 0.214, 0.1743], ["F", "4e", 0.3329, 0.1888, 0.0026], ["F", "4e", 0.3586, 0.7325, 0.1762]]}}, "notes_on_the_results": {"notes": ["The lowest orders that were compared lie within 1 meV per magnetic atom of each other, so in this method the crystal would order only below about 10 K, if at all, unless other pairs of spins couple more strongly.", "Through its 6 F, Zn shares edges with 1 Zn and 2 Cr, and corners with 4 Zn (Zn–F–Zn 134 to 136°) and 2 Cr. Through its 6 F, Cr shares edges with 4 Zn, and corners with 4 Zn.", "The magnetic order is undecided, since the lowest states are too close to rank with confidence.", "The gap depends on the order: in r²SCAN+U and on the same k-points, another state, with opposed spins and no net moment, has a gap that is 0.06 eV wider.", "Occupations of the d shells' natural orbitals, out of 1 for each spin, with U = 1 eV on Cr: Cr, majority 0.99 × 3, 0.96, 0.17 and minority 0.13, 0.07, 0.05, 0.04, 0.03.", "The electrons with a U may settle in several states, and this is the lowest that a search found in this cell.", "The band gap is indirect, from the zone-boundary point k = (0.5, 0, 0) to Γ. Both edges of the gap belong to the majority spin. The least direct gap within one spin lies at Γ. Here k is in the reciprocal axes of the conventional cell."]}, "run_times": {"relaxation_and_ground_state": ["The learned potential PET-OMat, first guess at the structure, which DFT may not use (18 atoms): 14 s on 4 vCPUs (AMD EPYC).", "r²SCAN+U single point, 7 runs (18 atoms, spin-polarised): from 12 s (24 k-points, light settings) to 20 s (48 k-points) on 4 vCPUs (AMD EPYC), summing to 1.9 min.", "r²SCAN+U single point, 11 runs (spin-polarised): from 8 s (18 atoms, 48 k-points, light settings) to 52 s (36 atoms, 98 k-points) on 16 vCPUs (AMD EPYC), summing to 3.2 min.", "r²SCAN+U search for the lowest filling of the orbitals, 2 runs (18 atoms, 12 k-points, spin-polarised, light settings): 12 to 39 s each on 4 vCPUs (AMD EPYC).", "r²SCAN+U relaxation (18 atoms, 48 k-points, spin-polarised, 7 steps): 18 s on 16 vCPUs (AMD EPYC).", "r²SCAN+U single point with band energies, 2 runs (18 atoms, 196 k-points, spin-polarised): 23 s (bands at 25 k-points) and 24 s (bands at 114 k-points) on 16 vCPUs (AMD EPYC).", "Together these used 81 vCPU-minutes."]}}